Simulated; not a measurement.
{"formula": "BaYAgTe3", "space_group": "C2/m", "property": "band gap", "method": {"name": "HSE06, without phonons or spin–orbit coupling, but for the values that name the coupling", "program": "dft", "known_error": "In our tests on 80 compounds of Cu or Ag, HSE06 missed the measured gap by 0.35 eV on average, and was usually too narrow."}, "notes": ["The change that spin–orbit coupling makes to the gap is from HSE06 made self-consistent with it.", "Coordinates of k are in the reciprocal axes of the conventional cell."], "structure": {"cell": {"a": 19.639, "b": 4.495, "c": 9.205, "beta": 102.44}, "sites": [["Ag", "4i", 0.0333, 0, 0.7091], ["Ba", "4i", 0.3682, 0, 0.9298], ["Y", "4i", 0.3359, 0, 0.416], ["Te", "2a", 0, 0, 0], ["Te", "2d", 0, 0.5, 0.5], ["Te", "4i", 0.1736, 0, 0.3632], ["Te", "4i", 0.1809, 0, 0.8175]], "relaxed_in": "r²SCAN+rVV10", "starting_structure": "a calculated one from the Open Quantum Materials Database"}, "values": {"band_gap_eV": 1.18, "gap_type": "indirect", "valence_top_at": "Γ", "conduction_bottom_at": "zone-boundary point k = (1, 0, 0)", "least_direct_gap_eV": 1.32, "least_direct_gap_at": "zone-boundary point k = (1, 0, 0)", "band_gap_with_spin_orbit_eV": 1.0, "least_direct_gap_with_spin_orbit_eV": 1.25}, "ground_state": {"method": "r²SCAN+rVV10", "program": "dft", "energy_above_hull_meV_per_atom": 62, "band_gap_eV": 0.81, "band_gap_with_spin_orbit_eV": 0.67, "magnetic_order": "none"}, "notes_on_the_results": {"notes": ["The remaining notes are on the crystal's structure and ground state.", "The crystal lies 62 meV per atom above another structure of this formula, a measured one (COD 1509226) in space group Cmcm."]}, "run_times": {"this_property": ["HSE06 single point with band energies, 2 runs (12 atoms): 13 s (10 k-points, bands at 1 k-point) and 49 s (36 k-points, bands at 2 k-points) on 16 vCPUs (Intel Xeon).", "HSE06 single point (12 atoms, 36 k-points): 32 s on 16 vCPUs (Intel Xeon).", "HSE06+SOC single point with band energies (12 atoms, 10 k-points, bands at 1 k-point): 46 s on 32 vCPUs (Intel Xeon).", "Together these used 50 vCPU-minutes."]}}